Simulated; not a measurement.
{"formula": "Ba2TiOF6", "space_group": "Cc", "property": "point defect", "of": {"defect": "F vacancy", "site": ["F", "4a", 0.3165, 0.4585, 0.0477]}, "method": {"name": "HSE06 supercell at one k-point, with the atoms held where r²SCAN left them after a search in PBEsol, and corrected for its size", "program": "VASP 6.6.1, with our DFT code for the band gap and the permittivities, and pydefect 0.10.1 for the correction", "known_error": "Seven anion vacancies' levels were 0.5 eV from measured ones on average."}, "notes": ["In such a compound of Ti, HSE06's gap may be too wide as well as too narrow, and the levels' depths err with it.", "The remaining notes are on the crystal's structure and ground state.", "In a wide-gap oxide of Ti, V, Nb, Ta, Mo or W, the gap in r²SCAN is typically 0 to 15% below the measured edge of absorption, by our tests."], "caution": "Some of these results are doubtful; see the notes after them.", "structure": {"cell": {"a": 11.411, "b": 9.306, "c": 7.224, "beta": 126.73}, "sites": [["Ba", "4a", 0, 0.1203, 0], ["Ba", "4a", 0.2027, 0.3265, 0.655], ["Ti", "4a", 0.3767, 0.0063, 0.569], ["O", "4a", 0.3723, 0.0632, 0.7934], ["F", "4a", 0.0018, 0.1456, 0.3719], ["F", "4a", 0.0584, 0.4053, 0.1771], ["F", "4a", 0.1872, 0.0863, 0.8903], ["F", "4a", 0.2814, 0.1823, 0.3906], ["F", "4a", 0.3165, 0.4585, 0.0477], ["F", "4a", 0.4769, 0.1687, 0.209]], "relaxed_in": "r²SCAN", "starting_structure": "a measured one from the Crystallography Open Database"}, "values": {"host_band_gap_eV": 5.86, "stable_charges": [1, 0], "further_charges_may_be_stable": true, "transition_levels": [{"charges": "+1/0", "above_valence_band_eV": 4.81, "below_conduction_band_eV": 1.05}]}, "ground_state": {"method": "r²SCAN", "program": "our DFT code", "energy_above_hull_meV_per_atom": 7, "magnetic_order": "none"}, "notes_on_the_results": {"notes": ["Charges from +1 to −1 were calculated, in a supercell of 80 atoms whose images lie 11.4 Å apart. There, at one mean-value k-point, away from Γ, VASP relaxed seven defect structures with PBEsol, and then, with r²SCAN, the best at each charge that the defect held. A relaxation stops, often at its first step in the second functional, once it is predicted to gain under 4 meV more in the first or 8 meV in the second, and that gain is counted. One that runs out of steps may have up to 50 meV left. The size correction (after Kumagai and Oba) uses a static permittivity of 10.6 to 13.0 by axis. Of three sites it is on the one that is lowest at a charge of +1, by 0.44 and 0.53 eV in PBEsol. Its other charges were started only there, and on another site its levels may differ. Of the six sites that F has, only three were calculated.", "VASP then ran HSE06 on two of the defect's structures and on the perfect cell, with the atoms held. Those are the states that were stable in r²SCAN or might become so, and the hybrid hasn't tested any other charge. The valence-band top is the perfect cell's highest level, moved by r²SCAN's step from its k-point to the true top, and the gap of 5.9 eV is HSE06's by our DFT code.", "As the Fermi level rises through the gap, the defect's charge goes from +1 to 0. (+1/0) lies 4.81 eV above the valence-band top and 1.05 eV below the conduction-band bottom. No negative state was found to be stable in the gap (but no starting structure put a second electron into the first one's distortion).", "Counting from the valence-band top, the study from r²SCAN's energies, in the same gap, has (+1/0) at 4.20 eV. That study's energy at a charge of 0 isn't plain r²SCAN's, whose self-interaction tends to spread a carrier. The trapped electron's energy is taken from its orbital, as calculated in the same structure without that carrier.", "At a charge of +1, its 4 nearest Ba (at first 2.62 to 2.76 Å away) move about 0.15 Å outwards, and its 3 nearest F (at first 2.66 to 3.07 Å away) move by 0.2 to 0.7 Å inwards. At a charge of 0, with one unpaired electron and 94% of the atoms' spin on one Ti, its 4 nearest Ba (at first 2.62 to 2.76 Å away) move about 0.15 Å outwards, and its 3 nearest F (at first 2.66 to 3.07 Å away) move by 0.2 to 0.6 Å inwards.", "At a charge of 0, HSE06 leaves a force of 1.2 eV/Å, net of any in the perfect cell, on an atom, so that state might gain up to some tenths of an eV by relaxing. With self-interaction taken out, the study in r²SCAN traps an electron 1.66 eV from the conduction-band bottom, at a charge of 0. Methods can differ by half an eV or more on such a carrier, even on one structure."]}, "run_times": {"this_property": ["Our DFT code, r²SCAN single point (20 atoms, 32 k-points): 17 s on 4 vCPUs (AMD EPYC).", "Our DFT code, HSE06 single point with band energies (20 atoms, 18 k-points, bands at 2 k-points): 73 s on 16 vCPUs (AMD EPYC).", "Our DFT code, r²SCAN single point with band energies (20 atoms, 60 k-points, bands at 4 k-points): 47 s on 4 vCPUs (AMD EPYC).", "Our DFT code, r²SCAN DFPT Γ-point phonons, permittivity and Born charges with their ground state (20 atoms, 32 k-points, further k-points of its own for the field's response): 53 s on 16 vCPUs (AMD EPYC).", "pydefect, finite-size charge corrections, 13 runs: 2 to 3 s each on 4 vCPUs, summing to 33 s.", "Its runs, timed or not, include those on the perfect crystal, and the semilocal search for the defect's structures."]}}